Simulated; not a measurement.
{"formula": "YHBr2", "space_group": "R3m", "property": "band gap", "method": {"name": "HSE06, without phonons or spin–orbit coupling, but for the values that name the coupling", "program": "dft"}, "notes": ["HSE06's band edges were sought on its k-mesh, at points where the ground state's bands lie at or near their edges, and where its own levels pointed to a narrower gap. So a place that symmetry doesn't fix is usually taken from those bands, and is only rough.", "Coordinates of k are in the reciprocal axes of the conventional cell."], "values": {"band_gap_eV": 4.58, "gap_type": "indirect", "valence_top_at": "zone-boundary point k = (0, 0, 1.5)", "conduction_bottom_at": "near k = (0.16, 0, 0)", "least_direct_gap_eV": 4.64, "least_direct_gap_at": "zone-boundary point k = (0, 0, 1.5)", "band_gap_with_spin_orbit_eV": 4.56}, "structure": {"cell": {"a": 3.816, "c": 21.022}, "sites": [["Y", "3a", 0, 0, 0], ["H", "3a", 0, 0, 0.3333], ["Br", "3a", 0, 0, 0.5758], ["Br", "3a", 0, 0, 0.7575]], "relaxed_in": "r²SCAN+rVV10", "starting_structure": "a calculated one from the Alexandria database"}, "ground_state": {"method": "r²SCAN+rVV10", "program": "dft", "energy_above_hull_meV_per_atom": 0, "band_gap_eV": 4.0, "magnetic_order": "none"}, "notes_on_the_results": {"notes": ["The gap with spin–orbit coupling is HSE06's, less the 0.02 eV that the coupling takes from the gap in r²SCAN on this structure."], "on_the_method": {"known_error": "In our tests on ten ionic halides to which it gave 4 to 6 eV, HSE06 was 1.1 to 2.6 eV narrower than the measured band gap."}}, "run_times": {"this_property": ["HSE06 single point with band energies (4 atoms, 64 k-points, bands at 3 k-points): 7 s on 16 vCPUs (Intel Xeon).", "r²SCAN single point, 2 runs (4 atoms): 5 s (108 k-points) and 8 s (500 k-points) on 4 vCPUs (Intel Xeon).", "r²SCAN single point with band energies, 2 runs (4 atoms, 108 k-points): 6 s (bands at 15 k-points) and 11 s (bands at 96 k-points) on 4 vCPUs (Intel Xeon).", "r²SCAN+SOC single point with band energies (4 atoms, 108 k-points, with a search for the band edges over many further k-points): 9 s on 16 vCPUs (Intel Xeon).", "Together these used 6.3 vCPU-minutes.", "Of these, the runs added for a study of the band edges with spin–orbit coupling (methods run: r²SCAN, r²SCAN+SOC) used 4.4 vCPU-minutes.", "A calculation may also rest on runs that weren't added for it."]}}